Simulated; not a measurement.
{"material": "amorphous SiO₂/largely crystalline HfO₂ with an oxide layer of 50% Ce and 50% Gd, at 10.9×10¹⁴ cations/cm²", "family": "thinner and thicker dipole layers between amorphous silica and largely crystalline hafnia", "design": {"dopant": "Ce", "codopant": "Gd", "share": 50, "cations": 12}, "added_cations_1e14_per_cm2": {"Ce": 5.44, "Gd": 5.44}, "method": "Learned potentials made this structure. NEP89 quenched the two films, and PET-MAD relaxed them, and then, with every mass set to 25 u, melted the middle of the stack at 5000 K, held it at 3200 K for 4.5 ps, cooled it to 1400 K in 9 ps and then to 100 K, and relaxed it. r²SCAN in VASP at 420 eV (PAW, Γ point, dipole correction) then relaxed it for up to 12 steps, towards 0.12 eV/Å. Atoms tagged 0 stayed where the potentials put them, and those tagged 2 moved as one body. A threshold shift is the vacuum step of a blank, which is the same stack with a layer of HfO₂, less this stack's. The learned potential is poor for open 4f shells, so it melted Y in place of Gd, and only the DFT relaxation tells the two apart. There Gd is trivalent, with its 4f electrons held in the core, so their levels are left out of the gap. Our DFT code has no PAW file of Eu, Gd or Yb with 4f in the core, so VASP calculated these cells. The undoped ones are our DFT code's. The blank's layer has as many cations as this one. What HSE06 adds to the blank is taken from a blank with eight. No cell was tested for whether bonds still join the silica to the hafnia.", "check_against_measurements": "At this dose the method failed its check. With La, Al and Y, mean shifts from the blank were 0.37 V off, where predicting no shift gives 0.29, though the three came out in the measured order. From the stack with no layer, which wasn't the check's zero, they were 0.20 V off. The measured values were interpolated or scaled from other doses, and the other elements and quantities are unchecked at this one. No measured shift was compared for Ce. Measured with Gd alone, in other stacks: about −0.35 V from a cap of unknown dose, though +0.11 V without the gate's silicon overlayer (Caraveo-Frescas et al., Applied Physics Letters, 2012).", "limits": "There is no silicon channel, gate metal or fixed charge, and the layer was put at the interface by hand. The potentials have no explicit long-range electrostatics. PET-MAD's energies favour large dipoles more than r²SCAN's do, so it probably exaggerates differences between layers. The slab's free faces can set its gap. The melt's height is fixed by an assumed volume for each oxide, which the added thickness mostly repeats.", "note": "This is one small glass. Its step scatters from glass to glass by 0.6 to 1.2 V, depending on the layer, so only the mean of many is a prediction. A state's shares are of its weight inside VASP's PAW spheres, and another division would give other shares.", "zero_of_the_shifts": "The blank only adds HfO₂ to HfO₂, which should shift nothing, yet its vacuum step lies 0.41 ± 0.05 V from that of the stack with no layer, for an unknown cause. So the zero of these shifts is unsure by about that much, and those from the blank were mostly more negative than the measured ones.", "threshold_shift_of_all_cells_V": {"mean": -0.702, "standard_error": 0.07, "cells": 125, "mean_from_the_stack_with_no_layer": -0.285}, "r2SCAN": {"vacuum_step_hafnia_less_silica_eV": -0.371, "slab_gap_eV": 0.653, "highest_filled_state_shares": {"O": 0.85, "Si": 0.0, "Hf": 0.03, "Gd": 0.01, "Ce": 0.11}, "lowest_empty_state_shares": {"O": 0.01, "Si": 0.0, "Hf": 0.0, "Gd": 0.0, "Ce": 0.99}, "threshold_shift_V": -0.975, "largest_force_left_eV_per_angstrom": 0.137, "dopants": {"Ce": {"effective_coordination_number": 5.26, "oxygen_bond_angstrom": 2.239, "share_of_its_oxygens_on_Si": 0.39, "share_of_its_oxygens_on_Hf": 0.36}, "Gd": {"effective_coordination_number": 5.28, "oxygen_bond_angstrom": 2.289, "share_of_its_oxygens_on_Si": 0.54, "share_of_its_oxygens_on_Hf": 0.29}}, "Si_O_Si_bridges": 37, "oxygens_on_one_Si": 22, "O_O_bonds": 0}, "HSE06_on_that_structure": {"slab_gap_eV": 2.093}, "structure_from_the_learned_potentials": {"cell_angstrom": [10.5, 10.5, 31.0], "elements": "O Si Si Si O O O Si O O O O O O O Si O O Si Si O O Si O O Si O O Si O Si O Si O Si O O O Si O O O O O Si Si O O O Si O O O O Si O O Si O O O O O Si O Si O Si Si Si O O O O Hf O O O Hf Hf O Hf O Hf Hf O O Hf O O O O Hf O O O O Hf Hf O O O Hf O O Hf O O O O Hf O Hf Hf O O Hf Hf Hf O O O O O O O O O Hf O O Hf Hf Hf Hf O O O O Hf O O O O O O O O Gd O Gd O O Ce O O Ce Ce O O Ce O Gd Gd O O O O Gd O Ce O O Gd O Ce O", "tags": "000101011001010100111011011100010111100000010000100101010111101011000101121212111112222212121112122222221121222112121211212212111121221211222111111111111111111111111111111111111", "positions_angstrom": [[7.743, 0.365, 5.752], [9.655, 6.299, 8.371], [7.18, 1.645, 6.628], [10.096, 7.144, 11.147], [1.966, 5.513, 5.954], [2.927, 3.848, 9.982], [10.245, 7.582, 7.586], [1.814, 8.928, 10.401], [0.842, 10.134, 10.829], [6.762, 8.245, 5.558], [7.498, 1.3, 8.206], [9.66, 1.545, 10.744], [8.402, 5.485, 7.721], [5.648, 2.654, 14.073], [0.429, 5.288, 8.293], [1.299, 10.422, 16.825], [3.124, 0.401, 6.979], [3.268, 7.054, 7.717], [2.631, 5.405, 13.501], [4.649, 6.506, 11.589], [9.582, 8.552, 11.747], [9.973, 4.476, 6.001], [10.076, 9.081, 13.227], [8.966, 8.337, 14.18], [5.882, 6.712, 7.545], [2.947, 3.013, 11.369], [3.159, 2.248, 19.89], [7.052, 10.043, 10.3], [1.796, 0.036, 7.849], [5.55, 1.588, 6.428], [4.544, 6.226, 8.303], [1.098, 7.502, 10.51], [3.195, 3.532, 8.395], [9.215, 6.716, 9.84], [4.626, 1.683, 13.331], [9.891, 0.196, 13.141], [1.666, 2.028, 11.257], [1.057, 1.199, 8.743], [6.973, 10.341, 8.754], [4.412, 6.795, 5.419], [4.245, 4.676, 7.921], [9.366, 8.758, 5.567], [4.045, 2.17, 8.504], [5.72, 9.124, 19.947], [7.913, 9.271, 6.147], [8.308, 4.665, 6.323], [7.144, 5.593, 5.52], [2.264, 9.379, 8.894], [3.171, 1.532, 14.037], [2.872, 6.86, 6.139], [5.365, 10.351, 8.396], [4.59, 6.554, 9.915], [7.734, 9.245, 7.796], [3.13, 9.11, 11.321], [6.051, 6.814, 5.934], [5.058, 0.084, 13.177], [7.751, 3.126, 6.297], [9.247, 1.458, 12.325], [1.084, 0.786, 18.188], [10.008, 6.048, 12.279], [7.904, 4.458, 14.809], [1.903, 3.441, 7.383], [1.096, 8.772, 13.685], [0.908, 4.65, 6.86], [3.148, 6.456, 12.347], [7.494, 0.051, 16.914], [0.64, 10.018, 6.878], [0.274, 8.526, 6.386], [4.538, 0.976, 7.546], [0.671, 1.14, 10.334], [1.712, 7.989, 5.749], [7.717, 1.523, 12.768], [6.789, 6.764, 14.906], [2.122, 5.718, 23.76], [9.754, 2.187, 21.425], [10.096, 2.222, 23.554], [5.956, 3.945, 21.918], [2.123, 9.218, 23.763], [4.544, 2.252, 21.486], [4.627, 5.71, 21.47], [3.028, 9.422, 19.761], [9.499, 8.158, 17.888], [3.68, 5.425, 14.748], [3.589, 9.217, 25.16], [6.253, 0.474, 24.058], [7.369, 2.225, 23.761], [4.841, 5.723, 23.576], [6.253, 7.472, 24.059], [4.828, 8.854, 15.386], [4.884, 0.471, 25.533], [10.079, 3.131, 15.808], [7.699, 3.974, 25.577], [9.806, 9.129, 21.347], [3.448, 4.006, 21.664], [5.516, 4.618, 16.7], [7.366, 9.223, 23.764], [9.39, 6.636, 16.572], [3.589, 2.216, 25.16], [8.846, 2.222, 25.141], [10.138, 7.472, 25.508], [7.698, 0.475, 25.576], [10.094, 5.721, 23.553], [3.588, 5.717, 25.158], [4.841, 9.222, 23.577], [3.427, 7.488, 21.485], [1.983, 0.672, 20.078], [2.441, 7.466, 25.577], [0.691, 0.404, 21.656], [2.441, 3.967, 25.576], [4.884, 7.468, 25.534], [1.009, 0.467, 24.041], [3.381, 5.647, 19.776], [2.077, 7.44, 19.904], [1.009, 3.967, 24.039], [0.329, 8.6, 19.611], [2.44, 0.466, 25.581], [10.043, 5.748, 21.487], [8.846, 5.721, 25.141], [2.062, 4.044, 20.084], [5.861, 2.104, 19.958], [10.139, 3.969, 25.509], [0.771, 4.045, 21.934], [10.136, 0.472, 25.509], [4.884, 3.97, 25.535], [0.758, 5.754, 19.897], [4.842, 2.224, 23.578], [8.669, 0.386, 21.638], [5.96, 0.407, 21.889], [4.428, 9.274, 21.507], [5.933, 7.482, 21.978], [2.124, 2.216, 23.763], [7.09, 7.57, 20.248], [1.008, 7.468, 24.039], [8.845, 9.221, 25.141], [7.108, 0.413, 20.147], [7.368, 5.722, 23.762], [0.739, 7.51, 21.913], [8.804, 4.089, 21.291], [7.699, 7.472, 25.575], [6.253, 3.973, 24.059], [10.094, 9.222, 23.554], [6.96, 0.316, 15.395], [8.501, 1.946, 19.736], [8.349, 9.237, 19.71], [1.202, 5.223, 14.247], [6.388, 0.217, 18.079], [8.7, 1.116, 16.986], [8.312, 6.691, 18.92], [2.871, 9.834, 14.456], [1.132, 0.768, 15.459], [9.991, 2.578, 17.898], [2.181, 4.126, 18.001], [6.06, 5.788, 20.021], [6.636, 8.774, 14.413], [5.44, 5.242, 12.129], [5.495, 7.067, 17.68], [3.662, 5.532, 17.325], [8.183, 2.369, 14.833], [9.911, 2.687, 13.18], [4.275, 2.092, 11.714], [7.171, 3.849, 19.828], [8.197, 4.015, 18.012], [5.74, 4.835, 14.201], [4.534, 9.017, 17.744], [3.4, 0.52, 21.715], [2.673, 3.915, 12.697], [2.854, 9.949, 16.691], [8.673, 7.37, 21.539], [9.614, 6.033, 14.383], [0.326, 9.146, 16.851], [7.264, 5.918, 17.002], [7.896, 8.953, 16.92], [0.578, 2.486, 19.946], [1.188, 2.737, 14.401], [2.766, 7.414, 17.993], [5.072, 9.831, 11.116], [5.433, 7.901, 12.064]]}, "structure_after_r2SCAN": {"cell_angstrom": [10.5, 10.5, 31.0], "elements": "O Si Si Si O O O Si O O O O O O O Si O O Si Si O O Si O O Si O O Si O Si O Si O Si O O O Si O O O O O Si Si O O O Si O O O O Si O O Si O O O O O Si O Si O Si Si Si O O O O Hf O O O Hf Hf O Hf O Hf Hf O O Hf O O O O Hf O O O O Hf Hf O O O Hf O O Hf O O O O Hf O Hf Hf O O Hf Hf Hf O O O O O O O O O Hf O O Hf Hf Hf Hf O O O O Hf O O O O O O O O Gd O Gd O O Ce O O Ce Ce O O Ce O Gd Gd O O O O Gd O Ce O O Gd O Ce O", "tags": "000101011001010100111011011100010111100000010000100101010111101011000101121212111112222212121112122222221121222112121211212212111121221211222111111111111111111111111111111111111", "positions_angstrom": [[7.743, 0.365, 5.752], [9.655, 6.299, 8.371], [7.18, 1.645, 6.628], [10.009, 7.11, 11.108], [1.966, 5.513, 5.954], [2.896, 3.837, 9.974], [10.245, 7.582, 7.586], [1.707, 8.942, 10.396], [0.673, 10.114, 10.76], [6.762, 8.245, 5.558], [7.498, 1.3, 8.206], [9.593, 1.597, 10.648], [8.402, 5.485, 7.721], [5.514, 2.48, 14.107], [0.429, 5.288, 8.293], [1.054, 10.233, 16.687], [3.124, 0.401, 6.979], [3.268, 7.054, 7.717], [2.534, 5.354, 13.457], [4.567, 6.452, 11.552], [9.366, 8.494, 11.622], [9.973, 4.476, 6.001], [9.776, 9.053, 13.108], [8.756, 8.208, 14.072], [5.882, 6.712, 7.545], [2.908, 2.968, 11.342], [2.918, 2.009, 19.756], [6.984, 10.022, 10.308], [1.796, 0.036, 7.849], [5.55, 1.588, 6.428], [4.544, 6.226, 8.303], [1.005, 7.509, 10.471], [3.195, 3.532, 8.395], [9.14, 6.671, 9.812], [4.571, 1.54, 13.246], [9.337, 0.12, 13.017], [1.65, 1.962, 11.223], [1.057, 1.199, 8.743], [6.973, 10.341, 8.754], [4.412, 6.795, 5.419], [4.245, 4.676, 7.921], [9.366, 8.758, 5.567], [4.045, 2.17, 8.504], [5.486, 8.902, 19.793], [7.913, 9.271, 6.147], [8.308, 4.665, 6.323], [7.144, 5.593, 5.52], [2.264, 9.379, 8.894], [3.102, 1.332, 13.906], [2.872, 6.86, 6.139], [5.365, 10.351, 8.396], [4.531, 6.612, 9.893], [7.734, 9.245, 7.796], [2.969, 9.144, 11.408], [6.051, 6.814, 5.934], [5.113, -0.002, 12.966], [7.751, 3.126, 6.297], [9.09, 1.536, 12.204], [0.905, 0.565, 18.076], [9.966, 5.998, 12.215], [7.775, 4.341, 14.752], [1.903, 3.441, 7.383], [0.814, 8.799, 13.498], [0.908, 4.65, 6.86], [3.07, 6.416, 12.309], [7.334, -0.103, 16.78], [0.64, 10.018, 6.878], [0.274, 8.526, 6.386], [4.538, 0.976, 7.546], [0.602, 1.145, 10.304], [1.712, 7.989, 5.749], [7.586, 1.913, 12.571], [6.621, 6.612, 14.815], [1.847, 5.466, 23.588], [9.479, 1.925, 21.289], [9.82, 1.971, 23.381], [5.704, 3.701, 21.746], [1.848, 8.967, 23.59], [4.29, 2.009, 21.334], [4.385, 5.465, 21.311], [2.778, 9.178, 19.643], [9.274, 7.992, 17.8], [3.569, 5.35, 14.708], [3.313, 8.965, 24.988], [5.978, 0.222, 23.886], [7.093, 1.974, 23.588], [4.565, 5.472, 23.404], [5.978, 7.22, 23.886], [4.628, 8.724, 15.212], [4.608, 0.219, 25.36], [9.945, 3.066, 15.717], [7.423, 3.722, 25.405], [9.551, 8.882, 21.212], [3.212, 3.766, 21.517], [5.326, 4.396, 16.636], [7.09, 8.972, 23.591], [9.215, 6.487, 16.499], [3.313, 1.965, 24.988], [8.57, 1.971, 24.969], [9.862, 7.221, 25.335], [7.422, 0.223, 25.404], [9.818, 5.47, 23.381], [3.312, 5.466, 24.986], [4.565, 8.971, 23.405], [3.193, 7.238, 21.322], [1.741, 0.435, 19.974], [2.165, 7.215, 25.404], [0.423, 0.132, 21.523], [2.165, 3.716, 25.404], [4.608, 7.217, 25.361], [0.733, 0.216, 23.869], [3.126, 5.395, 19.639], [1.822, 7.19, 19.783], [0.733, 3.716, 23.866], [0.086, 8.365, 19.478], [2.165, 0.215, 25.409], [9.787, 5.5, 21.334], [8.57, 5.47, 24.968], [1.82, 3.795, 19.969], [5.613, 1.856, 19.828], [9.863, 3.717, 25.337], [0.531, 3.834, 21.78], [9.86, 0.22, 25.336], [4.608, 3.719, 25.362], [0.51, 5.508, 19.755], [4.566, 1.972, 23.405], [8.404, 0.137, 21.497], [5.695, 0.152, 21.734], [4.175, 9.036, 21.35], [5.679, 7.241, 21.81], [1.848, 1.964, 23.59], [6.837, 7.34, 20.109], [0.732, 7.217, 23.866], [8.569, 8.97, 24.968], [6.863, 0.182, 20.008], [7.092, 5.471, 23.589], [0.486, 7.261, 21.75], [8.575, 3.847, 21.109], [7.423, 7.22, 25.403], [5.978, 3.721, 23.887], [9.818, 8.97, 23.381], [6.823, 0.192, 15.254], [8.246, 1.718, 19.615], [8.106, 9.007, 19.584], [1.108, 5.182, 14.185], [6.227, 0.068, 17.942], [8.561, 0.953, 16.867], [8.071, 6.493, 18.781], [2.674, 9.665, 14.284], [0.933, 0.646, 15.349], [9.861, 2.463, 17.818], [1.881, 3.867, 17.88], [5.814, 5.558, 19.858], [6.486, 8.635, 14.306], [5.36, 5.164, 12.004], [5.249, 6.87, 17.539], [3.454, 5.325, 17.249], [8.085, 2.245, 14.774], [9.966, 2.56, 13.122], [4.241, 2.048, 11.657], [6.913, 3.602, 19.669], [7.991, 3.814, 17.86], [5.618, 4.67, 14.099], [4.299, 8.829, 17.621], [3.143, 0.282, 21.569], [2.65, 3.865, 12.673], [2.581, 9.692, 16.525], [8.424, 7.12, 21.376], [9.471, 5.898, 14.332], [0.023, 9.008, 16.704], [7.076, 5.722, 16.894], [7.686, 8.792, 16.793], [0.368, 2.212, 19.886], [1.166, 2.672, 14.422], [2.5, 7.178, 17.88], [4.957, 9.709, 10.98], [5.33, 7.854, 12.03]]}, "run_times": ["melt and quench of 2 cells with the learned potential PET-MAD, 64 runs (177 atoms): 2,506 to 5,642 s each on 4 vCPUs (AMD EPYC, Intel Xeon).", "r²SCAN relaxation in VASP, 128 runs (177 atoms): 2,319 to 20,330 s each on 16 vCPUs (AMD EPYC, Intel Xeon).", "HSE06 single point in VASP, 4 runs (177 atoms): 1,984 to 5,320 s each on 16 vCPUs (AMD EPYC)."]}